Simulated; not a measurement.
{"material": "amorphous HfO₂ on Ge", "family": "amorphous oxides melted in DFT on cubic channels", "design": {"channel": "Ge", "host": "Hf", "guest": null, "share": 0.4, "nitrogen": 0}, "what": "one periodic stack of amorphous HfO₂ and Ge(001), with two interfaces", "formula": "Hf41Ge88O98", "method": "A stack is periodic, with two abrupt interfaces on Ge(001), and has no native oxide, interlayer, hydrogen or fixed charge. The insulator has just enough extra anions to take the electrons of the faces' cut bonds. The insulator was first melted and quenched between the faces by the learned potential PET-MAD. It was melted again by Langevin dynamics in r²SCAN (420 eV, Γ point, steps of 3 fs, every mass set to 25 u), for 3.6 ps at 4500 K, and cooled over 8.1 ps. The channel was held as the potential had left it, and its outer three planes were freed below 1100 K. Then r²SCAN relaxed it for up to about eight steps at one k-point, with the channel's inner planes held, and lined up the two sides by the potentials at their atoms. The insulator's edges are medians over 6 cells of the glass alone, which PET-MAD quenched and r²SCAN relaxed. They are from PBE0 with 1/ε∞ of exact exchange, in one snapshot of PET-MAD's zero-point and 300 K vibrations. The channel's edges are HSE06's at r²SCAN's lattice, with the valence edge raised as spin–orbit coupling raises r²SCAN's. The code is our DFT code, but for the channel's lattice and spin–orbit shift and the glass's ε∞, which are VASP's.", "check_against_measurements": {"summary": "This method failed its check, on eight pairs whose measured values were already known, all by internal photoemission in one group. The insulator's conduction edge over the channel's valence edge was 0.46 eV off about its mean miss (root mean square), where 0.35 was asked. The same stacks gave about 0.6 without the DFT melt, and one value for every pair would give 0.22. The edge lay 0.4 eV too low on silicon, on average, with ZrO₂'s 0.9 eV too low, and 0.4 eV too high on Ge and GaAs. Barriers for holes weren't scored. The channel's gap, which the barrier for electrons subtracts, is unchecked, as are the density, the permittivity and the bonds.", "properties": {}}, "caveats": ["The channel's faces keep much of the shape that the potential gave them. In trials, about three quarters of silicon's bonds to the insulator outlasted the DFT melt, and a third of Ge's and GaAs's. A silica-rich glass may melt only in part, as half or more of a silica layer's bonds outlasted it too.", "A stack has a gap if r²SCAN gives it over 0.3 eV at its one k-point. The others are averaged in, and the mean is unsound if they are the majority.", "By our own rule, a cell is partly crystallised if its cations' strongest Bragg peak is over half a perfect crystal's. Glassy ones have 0.15 to 0.4 of it, and some lie between.", "The hybrid's gaps of these glasses can miss those of real films by about 2 eV either way. Silica's is 9.9 eV against a measured 8.9 (Afanas'ev and Stesmans, 2000)."], "against_photoemission": "In this design's mean, the insulator's conduction edge over the channel's valence edge is 0.55 eV above one group's measured value, and the barrier for holes is within 0.1 eV of what follows from that group's gap of the insulator. Without the DFT melt, the insulator's conduction edge over the channel's valence edge is 0.64 eV above one group's measured value, and the barrier for holes is within 0.1 eV of what follows from that group's gap of the insulator.", "this_stack": {"electron_barrier_ev": 3.06, "hole_barrier_ev": 2.556, "r2scan_gap_at_one_k_point_ev": 0.784}, "mean_of_all_stacks": {"electron_barrier_ev": 2.605, "hole_barrier_ev": 3.009, "percent_with_a_gap": 80.0}, "partly_crystallised": false, "strongest_bragg_peak_of_the_cations": 0.19, "mean_atom_of_the_channel_faces": {"bonds_to_insulator_anions": 2.0, "bonds_to_insulator_cations": 0.0, "bonds_along_the_face": 0.0, "share_with_under_four_bonds": 0.0}, "largest_force_left_ev_angstrom": 0.143, "without_the_dft_melt": {"electron_barrier_ev": 2.564, "hole_barrier_ev": 3.05}, "share_of_face_bonds_that_outlasted_the_dft_melt": 0.47, "share_of_insulator_bonds_that_outlasted_it": 0.09, "oxygen_oxygen_bonds": 0, "structure_from_learned_potential": {"lattice_angstrom": [[11.361, 0.0, 0.0], [0.0, 11.361, 0.0], [0.0, 0.0, 32.37]], "sites_fractional": [["Ge", 0.9791, 0.9686, 0.4434], ["Ge", 0.2619, 0.2776, 0.4467], ["Ge", 0.0279, 0.5582, 0.4482], ["Ge", 0.25, 0.7384, 0.4321], ["Ge", 0.5126, 0.0083, 0.4324], ["Ge", 0.7381, 0.1914, 0.4435], ["Ge", 0.4861, 0.4717, 0.4443], ["Ge", 0.7535, 0.7671, 0.4382], ["Ge", 0.1203, 0.3892, 0.4032], ["Ge", 0.359, 0.1284, 0.3985], ["Ge", 0.118, 0.8683, 0.3948], ["Ge", 0.3822, 0.61, 0.3949], ["Ge", 0.634, 0.3648, 0.4021], ["Ge", 0.8861, 0.1157, 0.3957], ["Ge", 0.6232, 0.8706, 0.39], ["Ge", 0.8782, 0.6285, 0.3978], ["Ge", 0.0044, 0.2554, 0.3549], ["Ge", 0.2431, 0.9993, 0.353], ["Ge", 0.9957, 0.7487, 0.3503], ["Ge", 0.2468, 0.4961, 0.3523], ["Ge", 0.4989, 0.2495, 0.3544], ["Ge", 0.7531, 0.0002, 0.3501], ["Ge", 0.4967, 0.7429, 0.3506], ["Ge", 0.7495, 0.498, 0.3553], ["Ge", 0.125, 0.125, 0.3071], ["Ge", 0.375, 0.375, 0.3071], ["Ge", 0.125, 0.625, 0.3071], ["Ge", 0.375, 0.875, 0.3071], ["Ge", 0.625, 0.125, 0.3071], ["Ge", 0.875, 0.375, 0.3071], ["Ge", 0.625, 0.625, 0.3071], ["Ge", 0.875, 0.875, 0.3071], ["Ge", 0.0, 0.0, 0.2632], ["Ge", 0.25, 0.25, 0.2632], ["Ge", 0.0, 0.5, 0.2632], ["Ge", 0.25, 0.75, 0.2632], ["Ge", 0.5, 0.0, 0.2632], ["Ge", 0.75, 0.25, 0.2632], ["Ge", 0.5, 0.5, 0.2632], ["Ge", 0.75, 0.75, 0.2632], ["Ge", 0.125, 0.375, 0.2194], ["Ge", 0.375, 0.125, 0.2194], ["Ge", 0.125, 0.875, 0.2194], ["Ge", 0.375, 0.625, 0.2194], ["Ge", 0.625, 0.375, 0.2194], ["Ge", 0.875, 0.125, 0.2194], ["Ge", 0.625, 0.875, 0.2194], ["Ge", 0.875, 0.625, 0.2194], ["Ge", 0.0, 0.25, 0.1755], ["Ge", 0.25, 0.0, 0.1755], ["Ge", 0.0, 0.75, 0.1755], ["Ge", 0.25, 0.5, 0.1755], ["Ge", 0.5, 0.25, 0.1755], ["Ge", 0.75, 0.0, 0.1755], ["Ge", 0.5, 0.75, 0.1755], ["Ge", 0.75, 0.5, 0.1755], ["Ge", 0.125, 0.125, 0.1316], ["Ge", 0.375, 0.375, 0.1316], ["Ge", 0.125, 0.625, 0.1316], ["Ge", 0.375, 0.875, 0.1316], ["Ge", 0.625, 0.125, 0.1316], ["Ge", 0.875, 0.375, 0.1316], ["Ge", 0.625, 0.625, 0.1316], ["Ge", 0.875, 0.875, 0.1316], ["Ge", 0.002, 0.9952, 0.0866], ["Ge", 0.2532, 0.2487, 0.0886], ["Ge", 0.998, 0.4981, 0.0867], ["Ge", 0.2584, 0.7484, 0.0872], ["Ge", 0.4985, 0.9974, 0.0887], ["Ge", 0.7545, 0.2515, 0.0845], ["Ge", 0.5033, 0.4996, 0.0843], ["Ge", 0.7555, 0.7472, 0.0869], ["Ge", 0.1228, 0.3655, 0.0458], ["Ge", 0.3777, 0.1242, 0.0457], ["Ge", 0.1336, 0.8708, 0.0443], ["Ge", 0.3862, 0.6345, 0.0397], ["Ge", 0.6316, 0.3786, 0.0378], ["Ge", 0.8851, 0.1238, 0.0415], ["Ge", 0.626, 0.8741, 0.0468], ["Ge", 0.8826, 0.6277, 0.0404], ["Ge", 0.0311, 0.2242, 0.9962], ["Ge", 0.2394, 0.0154, 0.002], ["Ge", 0.0415, 0.7238, 0.9982], ["Ge", 0.2369, 0.5083, 0.0077], ["Ge", 0.5239, 0.2188, 0.0008], ["Ge", 0.7345, 0.0119, 0.0047], ["Ge", 0.5364, 0.7464, 0.9932], ["Ge", 0.7428, 0.5278, 0.9937], ["Hf", 0.1416, 0.6264, 0.8032], ["O", 0.5358, 0.2817, 0.8652], ["O", 0.4181, 0.8222, 0.8537], ["O", 0.086, 0.7098, 0.5642], ["O", 0.3427, 0.6003, 0.6842], ["Hf", 0.3717, 0.2622, 0.6893], ["O", 0.8434, 0.8016, 0.8943], ["O", 0.9127, 0.8012, 0.725], ["Hf", 0.1923, 0.012, 0.7484], ["O", 0.2297, 0.0231, 0.8122], ["Hf", 0.2178, 0.7156, 0.7041], ["O", 0.6629, 0.0271, 0.8852], ["Hf", 0.4917, 0.3689, 0.8083], ["O", 0.1951, 0.8941, 0.8909], ["O", 0.7121, 0.2499, 0.6988], ["O", 0.812, 0.2775, 0.8814], ["O", 0.6006, 0.9469, 0.7272], ["O", 0.8029, 0.1041, 0.8152], ["O", 0.5639, 0.585, 0.6838], ["O", 0.7624, 0.0979, 0.486], ["Hf", 0.5766, 0.6526, 0.5304], ["O", 0.6034, 0.1339, 0.4237], ["Hf", 0.802, 0.4496, 0.7975], ["Hf", 0.3924, 0.2404, 0.8985], ["O", 0.5119, 0.3991, 0.7441], ["O", 0.2738, 0.6172, 0.7575], ["O", 0.6496, 0.7316, 0.8699], ["O", 0.733, 0.028, 0.565], ["O", 0.3116, 0.02, 0.5181], ["O", 0.7715, 0.4867, 0.7361], ["O", 0.0085, 0.7447, 0.8403], ["O", 0.1354, 0.1156, 0.979], ["O", 0.8084, 0.0493, 0.7353], ["O", 0.3502, 0.8555, 0.577], ["O", 0.2099, 0.7473, 0.6342], ["Hf", 0.1616, 0.09, 0.5249], ["O", 0.319, 0.9478, 0.9629], ["O", 0.6741, 0.3388, 0.8087], ["Hf", 0.1861, 0.3479, 0.849], ["O", 0.5706, 0.0975, 0.8085], ["O", 0.5399, 0.7038, 0.7512], ["O", 0.4604, 0.5422, 0.8069], ["O", 0.5062, 0.138, 0.6962], ["O", 0.721, 0.4452, 0.6397], ["O", 0.7543, 0.8929, 0.6788], ["O", 0.8391, 0.8345, 0.552], ["Hf", 0.1721, 0.0646, 0.8675], ["O", 0.0238, 0.7951, 0.9515], ["O", 0.3084, 0.5495, 0.5983], ["O", 0.377, 0.3729, 0.4641], ["O", 0.5455, 0.9694, 0.4854], ["Hf", 0.6372, 0.7661, 0.6946], ["O", 0.9483, 0.8755, 0.6343], ["O", 0.2633, 0.8799, 0.7079], ["O", 0.3688, 0.9963, 0.6408], ["O", 0.0053, 0.0059, 0.8735], ["O", 0.4555, 0.2431, 0.9533], ["Hf", 0.727, 0.6028, 0.6174], ["O", 0.3955, 0.692, 0.5279], ["O", 0.1413, 0.0779, 0.5855], ["O", 0.7425, 0.605, 0.5527], ["O", 0.5299, 0.8267, 0.9437], ["Hf", 0.91, 0.3964, 0.9085], ["O", 0.3257, 0.4136, 0.8853], ["O", 0.6598, 0.7801, 0.623], ["O", 0.9739, 0.2917, 0.9528], ["O", 0.2894, 0.1081, 0.709], ["O", 0.5509, 0.5318, 0.4886], ["Hf", 0.7202, 0.9435, 0.5143], ["Hf", 0.9671, 0.8258, 0.7815], ["Hf", 0.5468, 0.7057, 0.8187], ["O", 0.0888, 0.0175, 0.686], ["Hf", 0.0198, 0.8462, 0.8935], ["O", 0.2921, 0.4441, 0.9631], ["O", 0.1899, 0.2354, 0.4927], ["O", 0.6101, 0.0108, 0.6316], ["Hf", 0.4989, 0.8871, 0.6127], ["O", 0.8026, 0.8445, 0.8057], ["O", 0.1509, 0.65, 0.4629], ["Hf", 0.8157, 0.6885, 0.8458], ["O", 0.3386, 0.8311, 0.462], ["O", 0.0443, 0.005, 0.4909], ["O", 0.6342, 0.1179, 0.9844], ["O", 0.0839, 0.4417, 0.8924], ["O", 0.9072, 0.6235, 0.6038], ["O", 0.3185, 0.6886, 0.9295], ["O", 0.4814, 0.8194, 0.671], ["O", 0.055, 0.6692, 0.6849], ["O", 0.2173, 0.6143, 0.8554], ["Hf", 0.4294, 0.9836, 0.8216], ["Hf", 0.9208, 0.9641, 0.6934], ["O", 0.2723, 0.3696, 0.723], ["O", 0.7824, 0.6579, 0.6776], ["Hf", 0.6962, 0.9845, 0.7827], ["Hf", 0.9087, 0.6025, 0.7173], ["Hf", 0.6827, 0.0833, 0.6861], ["O", 0.9251, 0.3275, 0.7808], ["O", 0.6807, 0.7531, 0.4873], ["Hf", 0.4414, 0.5306, 0.6366], ["O", 0.6995, 0.6083, 0.8069], ["Hf", 0.2334, 0.5414, 0.9145], ["Hf", 0.4103, 0.8783, 0.5154], ["O", 0.1287, 0.5992, 0.979], ["O", 0.8374, 0.0703, 0.6503], ["Hf", 0.9606, 0.1603, 0.7926], ["O", 0.6429, 0.6401, 0.9769], ["O", 0.8538, 0.8781, 0.4622], ["O", 0.4841, 0.3748, 0.6595], ["O", 0.8134, 0.4892, 0.9474], ["Hf", 0.6572, 0.4073, 0.6943], ["O", 0.2644, 0.2355, 0.6433], ["O", 0.0748, 0.2071, 0.8358], ["O", 0.0085, 0.4591, 0.7103], ["O", 0.9493, 0.5717, 0.4951], ["O", 0.0969, 0.1855, 0.75], ["Hf", 0.2099, 0.0726, 0.6417], ["Hf", 0.6865, 0.1825, 0.8554], ["O", 0.568, 0.8444, 0.5502], ["Hf", 0.0354, 0.7309, 0.6266], ["O", 0.0134, 0.9907, 0.7694], ["Hf", 0.4278, 0.9757, 0.7036], ["Hf", 0.2646, 0.6984, 0.5739], ["O", 0.3768, 0.0637, 0.8772], ["Hf", 0.1092, 0.3607, 0.7435], ["O", 0.336, 0.2922, 0.8179], ["O", 0.8627, 0.5159, 0.8555], ["O", 0.215, 0.2183, 0.8948], ["O", 0.5503, 0.5929, 0.5927], ["Hf", 0.4393, 0.5649, 0.738], ["Hf", 0.9049, 0.6743, 0.5425], ["Hf", 0.7792, 0.9299, 0.6122], ["O", 0.7702, 0.9227, 0.9624], ["O", 0.3769, 0.9712, 0.7633], ["O", 0.1338, 0.7781, 0.7657], ["O", 0.9438, 0.6217, 0.7796], ["O", 0.5714, 0.8754, 0.8045], ["Hf", 0.6858, 0.8752, 0.9115], ["O", 0.1318, 0.4465, 0.7978], ["Hf", 0.356, 0.8463, 0.9135]]}, "structure_after_r2scan_melt": {"lattice_angstrom": [[11.361, 0.0, 0.0], [0.0, 11.361, 0.0], [0.0, 0.0, 32.37]], "sites_fractional": [["Ge", 0.9763, 0.9737, 0.4318], ["Ge", 0.2715, 0.2587, 0.4497], ["Ge", 0.0107, 0.5511, 0.4488], ["Ge", 0.2534, 0.731, 0.4461], ["Ge", 0.5152, 0.0029, 0.4402], ["Ge", 0.735, 0.2146, 0.4443], ["Ge", 0.4799, 0.4845, 0.4469], ["Ge", 0.7604, 0.7835, 0.436], ["Ge", 0.1202, 0.3799, 0.4082], ["Ge", 0.3749, 0.1277, 0.3988], ["Ge", 0.1371, 0.8663, 0.398], ["Ge", 0.3724, 0.6132, 0.3973], ["Ge", 0.6311, 0.3697, 0.4039], ["Ge", 0.8714, 0.1214, 0.3928], ["Ge", 0.6205, 0.8753, 0.3914], ["Ge", 0.874, 0.6336, 0.3965], ["Ge", 0.0061, 0.2527, 0.3541], ["Ge", 0.2517, 0.9987, 0.3523], ["Ge", 0.0038, 0.7522, 0.3515], ["Ge", 0.2415, 0.4945, 0.3547], ["Ge", 0.5032, 0.2533, 0.3543], ["Ge", 0.7451, 0.9998, 0.3491], ["Ge", 0.4951, 0.7441, 0.3513], ["Ge", 0.7511, 0.4986, 0.3547], ["Ge", 0.125, 0.125, 0.3071], ["Ge", 0.375, 0.375, 0.3071], ["Ge", 0.125, 0.625, 0.3071], ["Ge", 0.375, 0.875, 0.3071], ["Ge", 0.625, 0.125, 0.3071], ["Ge", 0.875, 0.375, 0.3071], ["Ge", 0.625, 0.625, 0.3071], ["Ge", 0.875, 0.875, 0.3071], ["Ge", 0.0, 0.0, 0.2632], ["Ge", 0.25, 0.25, 0.2632], ["Ge", 0.0, 0.5, 0.2632], ["Ge", 0.25, 0.75, 0.2632], ["Ge", 0.5, 0.0, 0.2632], ["Ge", 0.75, 0.25, 0.2632], ["Ge", 0.5, 0.5, 0.2632], ["Ge", 0.75, 0.75, 0.2632], ["Ge", 0.125, 0.375, 0.2194], ["Ge", 0.375, 0.125, 0.2194], ["Ge", 0.125, 0.875, 0.2194], ["Ge", 0.375, 0.625, 0.2194], ["Ge", 0.625, 0.375, 0.2194], ["Ge", 0.875, 0.125, 0.2194], ["Ge", 0.625, 0.875, 0.2194], ["Ge", 0.875, 0.625, 0.2194], ["Ge", 0.0, 0.25, 0.1755], ["Ge", 0.25, 0.0, 0.1755], ["Ge", 0.0, 0.75, 0.1755], ["Ge", 0.25, 0.5, 0.1755], ["Ge", 0.5, 0.25, 0.1755], ["Ge", 0.75, 0.0, 0.1755], ["Ge", 0.5, 0.75, 0.1755], ["Ge", 0.75, 0.5, 0.1755], ["Ge", 0.125, 0.125, 0.1316], ["Ge", 0.375, 0.375, 0.1316], ["Ge", 0.125, 0.625, 0.1316], ["Ge", 0.375, 0.875, 0.1316], ["Ge", 0.625, 0.125, 0.1316], ["Ge", 0.875, 0.375, 0.1316], ["Ge", 0.625, 0.625, 0.1316], ["Ge", 0.875, 0.875, 0.1316], ["Ge", 0.9947, 0.995, 0.0847], ["Ge", 0.2508, 0.2489, 0.0878], ["Ge", 0.0, 0.5022, 0.0871], ["Ge", 0.2516, 0.7474, 0.085], ["Ge", 0.5028, 0.995, 0.0859], ["Ge", 0.7534, 0.2477, 0.0852], ["Ge", 0.5049, 0.4949, 0.0848], ["Ge", 0.7528, 0.7485, 0.0852], ["Ge", 0.1253, 0.3743, 0.0467], ["Ge", 0.3704, 0.1168, 0.0422], ["Ge", 0.1231, 0.8739, 0.0412], ["Ge", 0.3822, 0.6209, 0.0404], ["Ge", 0.6367, 0.3716, 0.0384], ["Ge", 0.8707, 0.1168, 0.0383], ["Ge", 0.6231, 0.8736, 0.0403], ["Ge", 0.8895, 0.6334, 0.0405], ["Ge", 0.0206, 0.2367, 0.0024], ["Ge", 0.2196, 0.018, 0.9972], ["Ge", 0.0369, 0.7312, 0.99], ["Ge", 0.2384, 0.5074, 0.0004], ["Ge", 0.5109, 0.2235, 0.9996], ["Ge", 0.7272, 0.0079, 0.9911], ["Ge", 0.5246, 0.7255, 0.9954], ["Ge", 0.7539, 0.5257, 0.9956], ["Hf", 0.1497, 0.8922, 0.898], ["O", 0.5094, 0.2875, 0.8699], ["O", 0.2765, 0.1536, 0.7982], ["O", 0.5662, 0.7212, 0.6446], ["O", 0.2199, 0.9445, 0.9501], ["Hf", 0.0069, 0.6897, 0.5394], ["O", 0.0285, 0.5364, 0.7725], ["O", 0.0101, 0.2408, 0.7193], ["Hf", 0.3978, 0.3832, 0.6891], ["O", 0.6569, 0.6245, 0.8908], ["Hf", 0.2719, 0.7832, 0.814], ["O", 0.9915, 0.3029, 0.8698], ["Hf", 0.4251, 0.5571, 0.787], ["O", 0.8482, 0.9715, 0.8479], ["O", 0.6722, 0.015, 0.7912], ["O", 0.9173, 0.911, 0.7597], ["O", 0.1391, 0.5933, 0.6506], ["O", 0.6724, 0.2908, 0.7047], ["O", 0.1524, 0.0356, 0.7325], ["O", 0.9473, 0.5686, 0.4979], ["Hf", 0.6035, 0.8617, 0.6069], ["O", 0.6288, 0.1032, 0.4535], ["Hf", 0.8667, 0.331, 0.915], ["Hf", 0.9667, 0.4542, 0.8263], ["O", 0.4736, 0.7593, 0.9448], ["O", 0.3675, 0.9052, 0.7831], ["O", 0.1003, 0.8249, 0.8307], ["O", 0.0625, 0.4012, 0.6116], ["O", 0.6041, 0.7048, 0.5641], ["O", 0.9827, 0.9686, 0.6812], ["O", 0.6619, 0.8219, 0.7231], ["O", 0.128, 0.1386, 0.9834], ["O", 0.5271, 0.2452, 0.7734], ["O", 0.3266, 0.7601, 0.4937], ["O", 0.1685, 0.7935, 0.7053], ["Hf", 0.1621, 0.2533, 0.5988], ["O", 0.613, 0.1141, 0.9757], ["O", 0.2687, 0.2788, 0.8698], ["Hf", 0.9527, 0.5224, 0.6391], ["O", 0.8421, 0.7701, 0.8705], ["O", 0.273, 0.6535, 0.77], ["O", 0.0243, 0.5794, 0.8662], ["O", 0.7394, 0.895, 0.6403], ["O", 0.7994, 0.4464, 0.6352], ["O", 0.6554, 0.0652, 0.8735], ["O", 0.9382, 0.64, 0.5904], ["Hf", 0.0823, 0.3868, 0.7385], ["O", 0.0127, 0.7671, 0.9363], ["O", 0.3903, 0.6258, 0.6889], ["O", 0.3844, 0.368, 0.475], ["O", 0.0359, 0.0535, 0.4731], ["Hf", 0.9295, 0.8384, 0.8143], ["O", 0.4407, 0.8429, 0.5607], ["O", 0.4934, 0.2584, 0.6516], ["O", 0.7047, 0.5459, 0.725], ["O", 0.7922, 0.0574, 0.7144], ["O", 0.8015, 0.1803, 0.9341], ["Hf", 0.5682, 0.6457, 0.7046], ["O", 0.1276, 0.6498, 0.4626], ["O", 0.209, 0.8599, 0.6178], ["O", 0.5204, 0.1839, 0.5298], ["O", 0.583, 0.8292, 0.8537], ["Hf", 0.1147, 0.1984, 0.8403], ["O", 0.2385, 0.4429, 0.7163], ["O", 0.4819, 0.0028, 0.6142], ["O", 0.7458, 0.2702, 0.8626], ["O", 0.4644, 0.5074, 0.8927], ["O", 0.2383, 0.3799, 0.5598], ["Hf", 0.1561, 0.9359, 0.6723], ["Hf", 0.6514, 0.1311, 0.7395], ["Hf", 0.5606, 0.8813, 0.7706], ["O", 0.0878, 0.8573, 0.5371], ["Hf", 0.3235, 0.0594, 0.7439], ["O", 0.1384, 0.6164, 0.9816], ["O", 0.4956, 0.4353, 0.5668], ["O", 0.7512, 0.2302, 0.7772], ["Hf", 0.6871, 0.1537, 0.5441], ["O", 0.5107, 0.0163, 0.7338], ["O", 0.2768, 0.9752, 0.5424], ["Hf", 0.3725, 0.3649, 0.9094], ["O", 0.3992, 0.668, 0.8357], ["O", 0.3542, 0.6391, 0.5946], ["O", 0.4664, 0.2517, 0.9478], ["O", 0.8478, 0.5258, 0.9505], ["O", 0.8285, 0.4428, 0.7833], ["O", 0.8574, 0.6983, 0.7904], ["O", 0.3409, 0.4123, 0.8031], ["O", 0.9699, 0.4838, 0.7001], ["O", 0.8277, 0.4811, 0.8701], ["Hf", 0.498, 0.6984, 0.8873], ["Hf", 0.9777, 0.0778, 0.738], ["O", 0.2493, 0.1812, 0.4972], ["O", 0.3289, 0.9861, 0.6854], ["Hf", 0.7847, 0.1303, 0.8262], ["Hf", 0.822, 0.8783, 0.6947], ["Hf", 0.6418, 0.4577, 0.8718], ["O", 0.5846, 0.4742, 0.8111], ["O", 0.6713, 0.7639, 0.4795], ["Hf", 0.5174, 0.5885, 0.6016], ["O", 0.3503, 0.2098, 0.7079], ["Hf", 0.8966, 0.6331, 0.9008], ["Hf", 0.2183, 0.5197, 0.6025], ["O", 0.2935, 0.8277, 0.8751], ["O", 0.7011, 0.2307, 0.5962], ["Hf", 0.6672, 0.3935, 0.7613], ["O", 0.6361, 0.6209, 0.9838], ["O", 0.8762, 0.8747, 0.4552], ["O", 0.7746, 0.2305, 0.4969], ["O", 0.8801, 0.7112, 0.6946], ["Hf", 0.6611, 0.3377, 0.6455], ["O", 0.302, 0.3966, 0.6376], ["O", 0.0899, 0.3385, 0.799], ["O", 0.5534, 0.4845, 0.6527], ["O", 0.1611, 0.64, 0.5564], ["O", 0.6416, 0.9886, 0.5583], ["Hf", 0.2576, 0.8014, 0.5648], ["Hf", 0.6358, 0.199, 0.9134], ["O", 0.4869, 0.9445, 0.49], ["Hf", 0.4422, 0.0246, 0.5513], ["O", 0.3444, 0.1812, 0.5814], ["Hf", 0.3769, 0.1221, 0.648], ["Hf", 0.874, 0.5938, 0.7422], ["O", 0.9806, 0.327, 0.9613], ["Hf", 0.2285, 0.6336, 0.7058], ["O", 0.9653, 0.1271, 0.8024], ["O", 0.6776, 0.3737, 0.9261], ["O", 0.1256, 0.0451, 0.8718], ["O", 0.5063, 0.5842, 0.4871], ["Hf", 0.3956, 0.3186, 0.5413], ["Hf", 0.5197, 0.7522, 0.5084], ["Hf", 0.1272, 0.0451, 0.5232], ["O", 0.7376, 0.9237, 0.9454], ["O", 0.0672, 0.1509, 0.5642], ["O", 0.1975, 0.1324, 0.6417], ["O", 0.4975, 0.4746, 0.7339], ["O", 0.2812, 0.4372, 0.9548], ["Hf", 0.4037, 0.2642, 0.8178], ["O", 0.5156, 0.705, 0.7619], ["Hf", 0.7197, 0.9027, 0.8841]]}, "structure_after_r2scan": {"lattice_angstrom": [[11.361, 0.0, 0.0], [0.0, 11.361, 0.0], [0.0, 0.0, 32.37]], "sites_fractional": [["Ge", 0.9781, 0.9782, 0.4322], ["Ge", 0.273, 0.2697, 0.448], ["Ge", 0.0108, 0.5582, 0.449], ["Ge", 0.2511, 0.7397, 0.4445], ["Ge", 0.5231, 0.0169, 0.4389], ["Ge", 0.7387, 0.2237, 0.443], ["Ge", 0.4764, 0.4967, 0.4452], ["Ge", 0.7641, 0.7887, 0.4363], ["Ge", 0.1199, 0.3867, 0.4074], ["Ge", 0.3784, 0.1346, 0.3991], ["Ge", 0.1369, 0.8754, 0.3974], ["Ge", 0.369, 0.6206, 0.3958], ["Ge", 0.6272, 0.3786, 0.4036], ["Ge", 0.8711, 0.125, 0.3932], ["Ge", 0.6239, 0.8836, 0.3912], ["Ge", 0.873, 0.6354, 0.3972], ["Ge", 0.0043, 0.2561, 0.3546], ["Ge", 0.2544, 0.0056, 0.3528], ["Ge", 0.0052, 0.7528, 0.3521], ["Ge", 0.2422, 0.4957, 0.3532], ["Ge", 0.505, 0.256, 0.3537], ["Ge", 0.7494, 0.0041, 0.3482], ["Ge", 0.4985, 0.7475, 0.3517], ["Ge", 0.7503, 0.5007, 0.3543], ["Ge", 0.125, 0.125, 0.3071], ["Ge", 0.375, 0.375, 0.3071], ["Ge", 0.125, 0.625, 0.3071], ["Ge", 0.375, 0.875, 0.3071], ["Ge", 0.625, 0.125, 0.3071], ["Ge", 0.875, 0.375, 0.3071], ["Ge", 0.625, 0.625, 0.3071], ["Ge", 0.875, 0.875, 0.3071], ["Ge", 0.0, 0.0, 0.2632], ["Ge", 0.25, 0.25, 0.2632], ["Ge", 0.0, 0.5, 0.2632], ["Ge", 0.25, 0.75, 0.2632], ["Ge", 0.5, 0.0, 0.2632], ["Ge", 0.75, 0.25, 0.2632], ["Ge", 0.5, 0.5, 0.2632], ["Ge", 0.75, 0.75, 0.2632], ["Ge", 0.125, 0.375, 0.2194], ["Ge", 0.375, 0.125, 0.2194], ["Ge", 0.125, 0.875, 0.2194], ["Ge", 0.375, 0.625, 0.2194], ["Ge", 0.625, 0.375, 0.2194], ["Ge", 0.875, 0.125, 0.2194], ["Ge", 0.625, 0.875, 0.2194], ["Ge", 0.875, 0.625, 0.2194], ["Ge", 0.0, 0.25, 0.1755], ["Ge", 0.25, 0.0, 0.1755], ["Ge", 0.0, 0.75, 0.1755], ["Ge", 0.25, 0.5, 0.1755], ["Ge", 0.5, 0.25, 0.1755], ["Ge", 0.75, 0.0, 0.1755], ["Ge", 0.5, 0.75, 0.1755], ["Ge", 0.75, 0.5, 0.1755], ["Ge", 0.125, 0.125, 0.1316], ["Ge", 0.375, 0.375, 0.1316], ["Ge", 0.125, 0.625, 0.1316], ["Ge", 0.375, 0.875, 0.1316], ["Ge", 0.625, 0.125, 0.1316], ["Ge", 0.875, 0.375, 0.1316], ["Ge", 0.625, 0.625, 0.1316], ["Ge", 0.875, 0.875, 0.1316], ["Ge", 0.9962, 0.9968, 0.0853], ["Ge", 0.2554, 0.245, 0.0868], ["Ge", 0.0022, 0.496, 0.0884], ["Ge", 0.2522, 0.7491, 0.0853], ["Ge", 0.4994, 0.9959, 0.0856], ["Ge", 0.7514, 0.2481, 0.0847], ["Ge", 0.5042, 0.4953, 0.0852], ["Ge", 0.7517, 0.7508, 0.0861], ["Ge", 0.1282, 0.3709, 0.0455], ["Ge", 0.3661, 0.1096, 0.0392], ["Ge", 0.1134, 0.8626, 0.0407], ["Ge", 0.378, 0.6194, 0.0411], ["Ge", 0.6303, 0.3717, 0.0369], ["Ge", 0.8729, 0.1216, 0.0381], ["Ge", 0.6229, 0.8712, 0.0399], ["Ge", 0.8784, 0.6189, 0.0446], ["Ge", 0.0234, 0.2359, 0.0003], ["Ge", 0.2097, 0.0051, 0.9957], ["Ge", 0.0164, 0.7085, 0.9953], ["Ge", 0.234, 0.5073, 0.0], ["Ge", 0.5093, 0.2223, 0.9977], ["Ge", 0.7259, 0.0115, 0.9937], ["Ge", 0.5248, 0.7186, 0.9961], ["Ge", 0.7518, 0.5181, 0.9948], ["Hf", 0.182, 0.9343, 0.8874], ["O", 0.5152, 0.3005, 0.867], ["O", 0.2852, 0.1779, 0.7931], ["O", 0.5585, 0.7434, 0.6407], ["O", 0.2219, 0.9368, 0.9472], ["Hf", 0.0009, 0.7136, 0.5353], ["O", 0.0326, 0.5684, 0.7675], ["O", 0.017, 0.2547, 0.7181], ["Hf", 0.3944, 0.4106, 0.6849], ["O", 0.6751, 0.6241, 0.891], ["Hf", 0.2969, 0.8148, 0.8095], ["O", 0.9998, 0.3299, 0.866], ["Hf", 0.4367, 0.5807, 0.7854], ["O", 0.8612, 0.9873, 0.8437], ["O", 0.6754, 0.0294, 0.784], ["O", 0.9515, 0.9322, 0.7639], ["O", 0.1331, 0.6209, 0.6506], ["O", 0.6839, 0.3129, 0.7], ["O", 0.1612, 0.0525, 0.7297], ["O", 0.943, 0.5836, 0.4973], ["Hf", 0.597, 0.8821, 0.6015], ["O", 0.6382, 0.109, 0.4575], ["Hf", 0.8709, 0.3404, 0.9134], ["Hf", 0.969, 0.4799, 0.8234], ["O", 0.4717, 0.752, 0.9464], ["O", 0.3854, 0.9311, 0.7744], ["O", 0.1242, 0.8416, 0.8327], ["O", 0.0556, 0.4334, 0.6106], ["O", 0.5999, 0.7207, 0.5615], ["O", 0.9899, 0.978, 0.6782], ["O", 0.6712, 0.8368, 0.7127], ["O", 0.1247, 0.1293, 0.9817], ["O", 0.536, 0.2666, 0.7701], ["O", 0.3263, 0.7704, 0.4917], ["O", 0.1853, 0.8168, 0.7021], ["Hf", 0.1548, 0.2828, 0.5973], ["O", 0.616, 0.1185, 0.9746], ["O", 0.2758, 0.305, 0.8653], ["Hf", 0.9415, 0.5649, 0.6386], ["O", 0.8504, 0.7898, 0.8716], ["O", 0.2844, 0.6752, 0.7681], ["O", 0.0068, 0.6106, 0.8616], ["O", 0.745, 0.9126, 0.6309], ["O", 0.7908, 0.4821, 0.6313], ["O", 0.6621, 0.0769, 0.8685], ["O", 0.9337, 0.6752, 0.588], ["Hf", 0.0759, 0.4085, 0.734], ["O", 0.9526, 0.7342, 0.9473], ["O", 0.3848, 0.6283, 0.6853], ["O", 0.383, 0.3798, 0.4721], ["O", 0.0329, 0.0693, 0.4713], ["Hf", 0.9438, 0.846, 0.8155], ["O", 0.4405, 0.8619, 0.5583], ["O", 0.4959, 0.2866, 0.6479], ["O", 0.7089, 0.5662, 0.7212], ["O", 0.8024, 0.0641, 0.7117], ["O", 0.8058, 0.1852, 0.9287], ["Hf", 0.5678, 0.6583, 0.6983], ["O", 0.1264, 0.66, 0.4627], ["O", 0.206, 0.8845, 0.6128], ["O", 0.5187, 0.2066, 0.5278], ["O", 0.5991, 0.8401, 0.8683], ["Hf", 0.1167, 0.2292, 0.8343], ["O", 0.2332, 0.4616, 0.7142], ["O", 0.479, 0.0269, 0.6104], ["O", 0.748, 0.2811, 0.8581], ["O", 0.4734, 0.5165, 0.891], ["O", 0.2336, 0.4044, 0.5566], ["Hf", 0.1662, 0.9557, 0.6682], ["Hf", 0.6634, 0.1553, 0.7331], ["Hf", 0.5692, 0.9068, 0.7573], ["O", 0.0837, 0.8783, 0.5328], ["Hf", 0.3304, 0.0892, 0.7387], ["O", 0.1346, 0.6143, 0.981], ["O", 0.4936, 0.453, 0.5654], ["O", 0.7595, 0.25, 0.7732], ["Hf", 0.686, 0.1755, 0.541], ["O", 0.5226, 0.0465, 0.7235], ["O", 0.2777, 0.9928, 0.537], ["Hf", 0.3793, 0.3746, 0.9083], ["O", 0.4145, 0.6965, 0.8348], ["O", 0.3493, 0.6595, 0.59], ["O", 0.4692, 0.2556, 0.945], ["O", 0.8437, 0.5075, 0.95], ["O", 0.8315, 0.4719, 0.7802], ["O", 0.853, 0.727, 0.7856], ["O", 0.3498, 0.4389, 0.799], ["O", 0.9614, 0.4983, 0.6972], ["O", 0.829, 0.4825, 0.8681], ["Hf", 0.5165, 0.7019, 0.8899], ["Hf", 0.9856, 0.0896, 0.7361], ["O", 0.2487, 0.1982, 0.4958], ["O", 0.3349, 0.0138, 0.6798], ["Hf", 0.7894, 0.1414, 0.822], ["Hf", 0.8285, 0.8941, 0.6831], ["Hf", 0.646, 0.4546, 0.8693], ["O", 0.5924, 0.4938, 0.8087], ["O", 0.6713, 0.7745, 0.4791], ["Hf", 0.5109, 0.6061, 0.5979], ["O", 0.3516, 0.239, 0.7036], ["Hf", 0.8728, 0.639, 0.9008], ["Hf", 0.2068, 0.5458, 0.6015], ["O", 0.33, 0.8994, 0.8634], ["O", 0.703, 0.256, 0.593], ["Hf", 0.672, 0.4151, 0.7578], ["O", 0.6429, 0.6235, 0.9817], ["O", 0.8852, 0.8718, 0.4579], ["O", 0.7805, 0.2483, 0.4949], ["O", 0.8857, 0.7202, 0.6842], ["Hf", 0.6648, 0.3631, 0.6407], ["O", 0.2963, 0.4199, 0.6335], ["O", 0.0928, 0.3698, 0.795], ["O", 0.5514, 0.5078, 0.6504], ["O", 0.1545, 0.6626, 0.5544], ["O", 0.637, 0.009, 0.5532], ["Hf", 0.2555, 0.8201, 0.5603], ["Hf", 0.6388, 0.2043, 0.9109], ["O", 0.4841, 0.953, 0.4872], ["Hf", 0.4417, 0.0464, 0.5475], ["O", 0.3427, 0.2038, 0.5786], ["Hf", 0.3771, 0.1519, 0.6427], ["Hf", 0.8764, 0.618, 0.7389], ["O", 0.9922, 0.3196, 0.9572], ["Hf", 0.2274, 0.6519, 0.7061], ["O", 0.9744, 0.1542, 0.7999], ["O", 0.6777, 0.3746, 0.9242], ["O", 0.1365, 0.086, 0.8701], ["O", 0.5014, 0.5974, 0.4851], ["Hf", 0.3899, 0.3403, 0.5389], ["Hf", 0.5159, 0.7669, 0.5059], ["Hf", 0.1253, 0.0646, 0.5215], ["O", 0.7496, 0.9368, 0.9472], ["O", 0.0663, 0.1757, 0.5619], ["O", 0.197, 0.1613, 0.6391], ["O", 0.5031, 0.4915, 0.7319], ["O", 0.2925, 0.4413, 0.9555], ["Hf", 0.4105, 0.289, 0.8138], ["O", 0.5185, 0.7263, 0.7541], ["Hf", 0.7384, 0.9233, 0.8862]]}, "definitions": "The barrier for holes is the channel's valence edge less the insulator's, and that for electrons is the insulator's conduction edge less the channel's. By our own rule, the glass's valence edge passes over one filled level for every 20 anions, which in oxides usually puts it 0.2 to 0.7 eV under the highest, and with nitrogen can put it further. Its conduction edge passes over up to as many empty levels that are spread over fewer than ten atoms.", "run_times": ["r²SCAN and HSE06 on the channel's crystal in our DFT code (8 atoms): 44 s on 16 vCPUs (Intel Xeon).", "melt, quench and vibrations of the glass with PET-MAD, 6 runs (99 atoms): 858 to 1,550 s each on 4 vCPUs (AMD EPYC, Intel Xeon).", "r²SCAN relaxation of the glass in our DFT code, 6 runs (99 atoms): 121 to 575 s each on 16 vCPUs (AMD EPYC, Intel Xeon).", "levels of the glass in our DFT code, once with HSE06 and twice with dielectric-dependent PBE0, 6 runs (99 atoms): 457 to 883 s each on 16 vCPUs (AMD EPYC, Intel Xeon).", "melt and quench of the insulator on the channel with PET-MAD, 10 runs (227 atoms): 602 to 954 s each on 16 vCPUs (AMD EPYC, Intel Xeon).", "r²SCAN dynamics of the stack in our DFT code, 390 runs (227 atoms): 881 to 5,518 s each on 16 vCPUs (AMD EPYC, Intel Xeon).", "r²SCAN relaxation of the stack in our DFT code, 20 runs (227 atoms): 292 to 888 s each on 16 vCPUs (AMD EPYC, Intel Xeon)."]}